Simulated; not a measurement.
{"formula": "Cs2TcI5Br", "space_group": "I4mm", "property": "Bader charges", "method": {"name": "r²SCAN+rVV10, with Bader's analysis of the density", "program": "our DFT code", "known_error": "In our tests on over 100 crystals, our DFT code's and VASP's mean charges of an element differed by 0.01 e in the median, and by about 0.3 e at most, in perchlorates, where our DFT code's match a calculation with all the electrons."}, "notes": ["A Bader charge is not an oxidation state: in a salt it's usually smaller, and in an alloy it also counts how the atoms share the space.", "Our own script averages the atoms' charges, and gives any maximum of the density on a bond between two like atoms of a non-metal or metalloid to those atoms.", "The values leave out spin–orbit coupling.", "The remaining notes are on the crystal's structure and ground state.", "Without a U, the gap in r²SCAN+rVV10 of a compound with moments on an open d shell can be several times too narrow.", "With spin–orbit coupling a gap in r²SCAN+rVV10 is usually too narrow, so it needn't be nearer the real one than the gap without.", "r²SCAN+rVV10 can choose the wrong magnetic order, or give one to a crystal that really has none."], "structure": {"cell": {"a": 7.991, "c": 11.266}, "sites": [["Cs", "4b", 0, 0.5, 0], ["Tc", "2a", 0, 0, 0.248], ["I", "2a", 0, 0, 0.4904], ["I", "8c", 0.2429, 0.2429, 0.2497], ["Br", "2a", 0, 0, 0.0226]], "relaxed_in": "r²SCAN+rVV10", "starting_structure": "a calculated one from the Alexandria database"}, "values": {"mean_charges_e": {"Cs": 0.83, "Tc": 1.11, "I": -0.44, "Br": -0.55}, "mean_basin_volumes_Å3": {"Cs": 38.3, "Tc": 15.6, "I": 45.6, "Br": 38.9}}, "ground_state": {"method": "r²SCAN+rVV10", "program": "our DFT code", "energy_above_hull_meV_per_atom": 6, "magnetic_order": "antiferromagnetic"}, "run_times": {"this_property": ["Our DFT code, r²SCAN+rVV10 single point with Bader charges (18 atoms, 64 k-points, spin-polarised): 61 s on 16 vCPUs (Intel Xeon)."]}}